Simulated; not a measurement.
{"material": "amorphous Hf oxynitride with 35% N", "nominal_atomic_percent": {"Hf": 37.01, "N": 22.05, "O": 40.94}, "how_its_cells_were_made": "The learned potential PET-MAD-S 1.6 cooled 6 melts of about 100 atoms (starting temperature 4400 to 4500 K) at 96 to 300 K/ps, with its pressure corrected to DFT's, to 45% of their starting temperature, and then to 300 K in a few ps. VASP, in r²SCAN+rVV10 without spin, then relaxed each glass's atoms and volume at 0 K. Springs kept the hot anions from pairing. So fast a quench leaves more disorder than a real glass has, and the composition may really crystallise or unmix.", "cell": "Number 4 of 6. One cell's values scatter about the glass's.", "atoms_in_the_cell": {"Hf": 37, "N": 22, "O": 41}, "structure": {"method": "A learned potential's quench, last relaxed in r²SCAN+rVV10 by our DFT code.", "cubic_cell_side_angstrom": 10.648, "positions_angstrom": {"Hf": [[0.86, 6.11, 0.42], [6.64, 6.95, 4.29], [7.98, 2.29, 3.45], [8.42, 0.46, 0.86], [8.5, 5.28, 2.05], [3.23, 9.83, 5.85], [5.95, 9.82, 3.07], [3.9, 0.8, 9.03], [1.33, 4.49, 8.15], [4.94, 3.83, 3.54], [7.07, 4.24, 6.18], [8.84, 8.33, 2.52], [6.04, 5.98, 0.42], [1.0, 8.19, 4.27], [3.53, 6.18, 6.07], [0.6, 0.49, 8.48], [8.73, 8.33, 10.06], [0.0, 2.77, 0.7], [1.42, 4.58, 3.4], [1.29, 9.51, 0.76], [3.36, 4.11, 0.69], [3.58, 7.26, 2.18], [9.93, 2.64, 6.29], [8.81, 4.83, 8.84], [2.45, 2.51, 6.04], [7.7, 1.0, 8.32], [4.56, 4.26, 8.45], [3.48, 0.83, 2.86], [5.43, 1.36, 6.01], [5.56, 9.32, 0.03], [0.42, 7.98, 7.85], [6.49, 7.25, 7.56], [8.7, 9.76, 5.8], [0.26, 0.94, 3.61], [6.07, 2.49, 0.81], [9.71, 6.07, 5.47], [3.28, 7.32, 9.27]], "N": [[8.72, 6.57, 3.69], [9.62, 1.76, 2.16], [4.71, 10.56, 4.57], [10.17, 4.79, 7.15], [3.49, 0.92, 6.94], [4.35, 9.91, 1.79], [10.14, 8.05, 6.0], [2.95, 4.27, 6.91], [7.08, 3.78, 2.31], [1.69, 8.26, 2.32], [0.88, 2.71, 4.6], [4.32, 2.53, 1.97], [6.95, 0.97, 2.33], [4.45, 7.43, 0.34], [4.56, 6.29, 7.97], [2.23, 5.61, 1.78], [0.77, 6.14, 4.38], [0.93, 2.38, 7.56], [5.34, 4.16, 10.39], [2.47, 5.28, 9.77], [1.41, 7.85, 10.06], [7.36, 9.18, 1.36]], "O": [[1.77, 2.99, 1.33], [10.13, 9.39, 8.99], [2.76, 7.92, 5.24], [7.7, 10.15, 9.71], [5.47, 3.29, 6.96], [7.5, 8.93, 4.25], [1.61, 0.5, 2.08], [2.11, 0.12, 9.87], [5.09, 7.84, 3.38], [10.55, 4.34, 9.93], [10.05, 9.56, 3.75], [4.7, 5.33, 2.0], [9.91, 9.59, 0.99], [5.76, 5.21, 4.88], [5.29, 0.73, 10.52], [5.33, 7.62, 5.95], [7.73, 2.01, 10.26], [10.39, 4.55, 1.94], [6.4, 2.71, 4.74], [6.78, 7.6, 9.71], [4.33, 9.24, 8.97], [9.55, 7.07, 1.0], [3.28, 4.97, 4.26], [8.74, 3.92, 4.99], [9.26, 1.17, 4.82], [7.99, 5.21, 0.03], [8.25, 2.96, 7.61], [7.22, 0.5, 6.2], [9.54, 0.61, 7.24], [5.77, 1.07, 8.08], [3.85, 2.34, 4.54], [1.57, 9.59, 7.35], [3.41, 2.72, 9.4], [7.66, 6.31, 6.1], [6.95, 6.67, 2.09], [7.71, 8.85, 7.29], [1.93, 6.65, 7.47], [10.23, 1.25, 10.09], [1.86, 10.48, 4.6], [9.42, 6.83, 8.82], [6.93, 5.18, 8.11]]}}, "density": {"method": "The volume that VASP's r²SCAN+rVV10 gave after the learned potential's quench.", "known_error": "It was 4% from the measured density (root mean square) in 45 oxide glasses and dense films.", "g_per_cm3": 10.4}, "thermal_conductivity": {"method": "Calculated by the harmonic theory of Allen and Feldman, in r²SCAN+rVV10 without spin, by our plane-wave PAW DFT code. That relaxed the cell's atoms again at its volume, to 0.003 eV/Å, and found its force constants by perturbation theory, at 500 eV and Γ. They were interpolated to 4×4×4 wavevectors, with the long-ranged forces of the Born charges. A mode's diffusivity sums its couplings to the others by the heat flux, and we gave that sum's delta function a Gaussian's standard deviation of 1.1 meV, which is four spacings of the lower half of the modes. The modes have Bose–Einstein statistics, and the structure is frozen at every temperature. Anharmonicity, the long free paths of sound waves, any electrons' heat and a film's interfaces are left out.", "known_error": "It usually reads low, and it failed its check on films. For about 55 bulk oxide glasses at room temperature, it gave a median 0.8 of the measured value, and 0.65 to 1.1 for eight in ten. About a quarter of those were measured as diffusivities, which we multiplied by our own heat capacities. For 19 oxide and nitride films the median was 0.8 too, but that range was 0.5 to 1.6, and it predicted the changes between one laboratory's films no better than assuming none. In–Zn and In–Ga–Zn oxides read 0.45 to 0.75, and no oxide of Hf or Zr could be checked. Other temperatures are nearly unchecked, and the cold values can be much lower still, as Si₃N₄'s was at 100 K.", "at_300_k_w_per_m_k": 0.886, "along_x_y_and_z_at_300_k_w_per_m_k": [0.941, 0.883, 0.834], "by_temperature_w_per_m_k": {"100 K": 0.445, "150 K": 0.607, "200 K": 0.731, "250 K": 0.821, "300 K": 0.886, "400 K": 0.967, "500 K": 1.01, "600 K": 1.04}}, "dielectric_response": {"method": "Perturbation theory in r²SCAN+rVV10 by our DFT code, on a shifted 2×2×2 mesh, with the ions' part from the harmonic modes at Γ. One soft mode can dominate that part in a cell.", "known_error": "These weren't themselves checked against measurements. In 356 oxide cells both constants were a median 2% above those of a method in VASP, whose static constant erred by about 25% against measured oxides. That one was 1.6 to 1.8 times too high for five of nine films with much La or Zr, and only 0.4 to 0.6 of the four highest measured constants, those of Nb₂O₅, SrTa₂O₆, LaLuO₃ and a bismuth borate.", "electronic_dielectric_constant": 5.79, "static_dielectric_constant": 26.8, "mean_born_charges_e": {"Hf": 5.03, "N": -3.35, "O": -2.74}}, "notes_on_the_results": {"remarks": ["1 of the 6 melts showed Bragg peaks at first, and ended amorphous only when cooled again, faster."]}, "run_times": ["r²SCAN+rVV10 relaxation, perturbation theory with a field and Allen–Feldman sums in our DFT code (100 atoms): 930 s on 16 vCPUs (AMD EPYC)."]}